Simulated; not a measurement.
{"formula": "Li3LaBi2", "space_group": "P-3m1", "property": "relaxed structure and formation energy", "method": {"name": "r²SCAN", "program": "dft", "known_error": "On compounds other than oxides and halides in our tests, it missed measured formation enthalpies by 0.06 eV per atom and volumes by 1.6% on average. Its competing phases and elements may have used one too. Put on one zero, their energies agreed within 0.13 meV per atom in nine of ten, but about one magnetic run in fifty ended in another state."}, "notes": ["A learned potential took the relaxation's first steps, and DFT finished it. No distortion of lower symmetry was looked for, except any that an order of spins or orbitals brings, so the crystal may be unstable against one.", "The values with spin–orbit coupling rest on a further run, with no atom moved. All the others leave it out. In our tests on four compounds of Pb, formation energies lay 0.12 eV per atom below measured enthalpies on average without the coupling, and 0.03 below with it.", "The hull is built from a list of measured and predicted phases of these elements, in the same method. Most of those were relaxed by a learned potential and then loosely by DFT, which in a few left the potential's cell as it was.", "Without spin–orbit coupling, which lowers free atoms of Tl, Pb, Bi and Po, the cohesive energy is too high.", "A label such as Li1 counts that element's sites, in the structure's order.", "Our list of phases has no other structure of this formula, so none was compared.", "Without spin–orbit coupling, the gap in r²SCAN of a compound of Pb, Bi or Po can be far wider than the real one, as it is in PbTe and Bi₂Te₃.", "With spin–orbit coupling a gap in r²SCAN is usually too narrow, so it needn't be nearer the real one than the gap without."], "caution": "Some of these results are doubtful; see the notes after them.", "values": {"formation_energy_eV_per_atom": -0.887, "energy_above_hull_meV_per_atom": 0, "cohesive_energy_eV_per_atom": 3.09, "band_gap_eV": 0.42, "gap_is_direct": false, "least_direct_gap_eV": 1.01, "density_g_per_cm3": 6.5, "volume_Å3_per_atom": 24.59, "magnetic_order": "none", "formation_energy_with_spin_orbit_eV_per_atom": -0.865, "band_gap_with_spin_orbit_eV": 0.0, "dimensions_of_bonding": 3, "is_polar": false, "nearest_neighbours_Å": {"Li–Bi": 2.84, "Li–Li": 2.94, "La–Bi": 3.36}, "neighbours": {"Li1": "6 Li at 2.94 Å, 6 Bi at 3.30 Å and 2 La at 3.80 Å", "Li2": "4 Bi (3 at 2.84 and 1 at 2.93 Å), 3 Li at 2.94 Å and 3 La at 3.86 Å [3 more Li at 3.48 Å]", "La": "6 Bi at 3.36 Å and 8 Li (2 at 3.80 and 6 at 3.86 Å)", "Bi": "7 Li (3 at 2.84, 1 at 2.93 and 3 at 3.30 Å) and 3 La at 3.36 Å"}, "lowest_mixture_of_other_formulas": [{"formula": "Li3Bi", "space_group": "P6_3/mmc", "share_of_atoms": 0.667, "formation_energy_eV_per_atom": -0.631, "structure_is_from": "the Materials Project"}, {"formula": "LaBi", "space_group": "Fm-3m", "share_of_atoms": 0.333, "formation_energy_eV_per_atom": -1.312, "structure_is_from": "the Materials Project"}], "energy_above_that_mixture_meV_per_atom": -28}, "measured": ["Measured at 200 K: a = 4.701 Å and c = 7.543 Å (Prakash et al., Acta Crystallographica C, 2015; COD 2020120). The relaxed volume is 2.2% larger. In the measured cell, the relaxed fractional coordinates put every atom within 0.04 Å of its measured place.", "Measured: volume 24.06 Å³/atom (200 K, diffraction)."], "structure": {"cell": {"a": 4.733, "c": 7.604}, "sites": [["Li", "1a", 0, 0, 0], ["Li", "2d", "1/3", "2/3", 0.1416], ["La", "1b", 0, 0, 0.5], ["Bi", "2d", "1/3", "2/3", 0.7563]], "relaxed_in": "r²SCAN", "before_relaxation": {"source": "a measured one from the Crystallography Open Database", "space_group": "P-3m1", "cell": {"a": 4.701, "c": 7.543}, "sites": [["Li", "1a", 0, 0, 0], ["Li", "2d", "1/3", "2/3", 0.146], ["La", "1b", 0, 0, 0.5], ["Bi", "2d", "1/3", "2/3", 0.7557]]}}, "notes_on_the_results": {"notes": ["With a gap as narrow as this crystal's, r²SCAN can put the wrong valley lowest, as it does in Ge.", "The formation energy is relative to bcc Li, double hcp La and rhombohedral Bi.", "The relaxed crystal is itself among the listed phases, one from the Materials Project, and the Materials Project or the COD lists a sample in its space group.", "No moments survive from a start with parallel spins.", "The band gap is indirect, from Γ to L. The least direct gap lies at L.", "With spin–orbit coupling it has no gap, as the valence and conduction bands touch."]}, "run_times": {"relaxation_and_ground_state": ["r²SCAN single point, 3 runs (6 atoms): from 5 s (75 k-points, spin-polarised) to 6 s (108 k-points) on 4 vCPUs (AMD EPYC), summing to 17 s.", "r²SCAN relaxation (6 atoms, 144 k-points, 5 steps): 8 s on 4 vCPUs (AMD EPYC).", "r²SCAN single point with band energies, 2 runs (6 atoms, 196 k-points): 8 s (bands at 27 k-points) and 11 s (bands at 125 k-points) on 4 vCPUs (AMD EPYC).", "r²SCAN+SOC single point with band energies (6 atoms, 108 k-points, bands at 10 k-points): 14 s on 4 vCPUs (AMD EPYC).", "Together these used 3.9 vCPU-minutes."]}}